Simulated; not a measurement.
{"formula": "BeBr2", "space_group": "Ibam", "property": "relaxed structure and ground state", "method": {"name": "PBE+D3", "program": "dft", "in_general": "The crystal is relaxed with density functional theory in a plane-wave PAW code, using PBE+D3, with spin. That is PBE, a GGA functional, with the D3(BJ) correction for dispersion forces. DFT starts from a learned potential's guess (PET-MAD or PET-OMat) where that lies near the starting structure, and from the starting structure too where the guess goes far. A few collinear magnetic orders are tried wherever a moment survives, and the relaxation keeps the starting symmetry unless such an order lowers it. All this is at 0 K, for perfectly ordered crystals, without zero-point energy, spin–orbit coupling or a Hubbard U."}, "values": {"volume_Å3_per_atom": 26.45, "density_g_per_cm3": 3.53, "formation_energy_eV_per_atom": -0.964, "band_gap_eV": 5.34, "least_direct_gap_eV": 5.51, "magnetic_order": "none"}, "structure": {"cell": {"a": 5.522, "b": 10.447, "c": 5.501}, "sites": [["Be", "4a", 0, 0, 0.25], ["Br", "8j", 0.2177, 0.1154, 0]], "relaxed_in": "PBE+D3", "starting_structure": "a measured one from the Crystallography Open Database", "before_relaxation": {"space_group": "Ibam", "cell": {"a": 5.569, "b": 10.405, "c": 5.543}, "sites": [["Be", "4a", 0, 0, 0.25], ["Br", "8j", 0.2142, 0.115, 0]]}}, "measured": ["Measured at an unlisted temperature: a = 5.569 Å, b = 10.405 Å and c = 5.543 Å (Zhurnal Neorganicheskoi Khimii 45, 1619, 2000; COD 1526850). The relaxed volume is 1.2% smaller. In the measured cell, the relaxed fractional coordinates put every atom within 0.02 Å of its measured place."], "notes_on_the_results": {"notes": ["Relaxed BeBr₂: space group Ibam, 6 atoms in the primitive cell, 26.45 Å³ per atom, 3.53 g/cm³", "Neighbours: Be has 4 Br at 2.19 Å [BeBr₄ tetrahedron, angles 102 to 113°]. Br has 2 Be at 2.19 Å (78° apart). The shortest Be–Be distance is 2.75 Å.", "The strongest bonds, judged by their lengths, form chains, and the shortest contact between those is Br–Br at 3.94 Å.", "Formation energy: −0.964 eV per atom, from hcp Be (space group P6_3/mmc) and solid Br₂ (space group Cmce).", "Magnetism: no moments survive from a start with parallel spins.", "Band gap (PBE+D3): 5.34 eV, indirect, from a point near k = (0.54, 0, 0) to Γ. The least direct gap is 5.51 eV, at Γ. Here k is in the reciprocal axes of the conventional cell."]}, "run_times": {"this_calculation": ["PBE+D3 single point (6 atoms, 72 k-points, spin-polarised): 4 s on 4 vCPUs (AMD EPYC).", "PBE+D3 relaxation, 2 runs (6 atoms): 5 s (245 k-points, 2 steps) and 7 s (72 k-points, 7 steps) on 4 vCPUs (AMD EPYC).", "PBE+D3 single point with band energies, 2 runs (6 atoms, 72 k-points): 3 s (bands at 11 k-points) and 5 s (bands at 81 k-points) on 4 vCPUs (AMD EPYC).", "s-dftd3, D3 dispersion energies at several volumes (6 atoms): 1 s on 4 vCPUs (AMD EPYC).", "Together these used 1.7 vCPU-minutes."]}}